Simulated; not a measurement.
{"formula": "Sr2RhSn2", "space_group": "C2/m", "property": "plasma frequency and Fermi velocity", "method": {"name": "r²SCAN", "program": "The DFT code and BoltzTraP2 26.3.1", "known_error": "In our tests on 28 metals, its plasma frequencies missed the measured ones by 13% in the median and were mostly too high, most of all in the magnets Fe and FeSn, at 1.7 and 2.6 times the measured."}, "notes": ["BoltzTraP2 interpolated the bands from 614 irreducible k-points. The sums over the Fermi surface are at 300 K, without spin–orbit coupling. The plasma frequency is Drude's, unscreened. All electrons are taken to have one mean free path λ, which isn't calculated. Correlations that make electrons heavier are left out."], "values": {"plasma_frequency_eV": 2.56, "rms_fermi_velocity_1e5_m_per_s": 3.66, "resistivity_times_mean_free_path_1e-16_ohm_m2": 31.7, "lowest_plasma_frequency_eV": 1.51, "highest_plasma_frequency_eV": 3.59, "resistivity_times_mean_free_path_along_best_axis_1e-16_ohm_m2": 17.5, "resistivity_times_mean_free_path_along_worst_axis_1e-16_ohm_m2": 69.7}, "structure": {"cell": {"a": 11.698, "b": 4.762, "c": 11.553, "beta": 116.82}, "sites": [["Sr", "4i", 0.0087, 0, 0.1669], ["Sr", "4i", 0.1864, 0, 0.6096], ["Rh", "4i", 0.2833, 0, 0.1551], ["Sn", "4i", 0.3172, 0, 0.9375], ["Sn", "4i", 0.4908, 0, 0.6255]], "relaxed_in": "r²SCAN", "starting_structure": "a calculated one from the Alexandria database"}, "ground_state": {"method": "r²SCAN", "program": "dft", "energy_above_hull_meV_per_atom": 37, "magnetic_order": "none"}, "notes_on_the_results": {"notes": ["The plasma frequency is 3.59 eV along b, 2.10 at 6° from the normal to the ab plane and 1.51 at 6° from a, with a root mean square of 2.56. On their own k-mesh, these sums have 0.54 states per eV and atom at the Fermi level.", "The resistivity times λ is 17.5 × 10⁻¹⁶ Ω m² along b, 43.5 at 6° from the normal to the ab plane and 69.7 at 6° from a, with a harmonic mean of 31.7."]}, "run_times": {"this_property": ["r²SCAN single point with band energies, 5 runs (10 atoms, 192 k-points): from 17 s (bands at 82 k-points) to 37 s (bands at 320 k-points) on 16 vCPUs (AMD EPYC), summing to 2.3 min.", "BoltzTraP2, band interpolation and Boltzmann transport, 3 runs (10 atoms): from 3 s (6 bands, 82 irreducible k-points) to 5 s (7 bands, 614 irreducible k-points) on 4 vCPUs (AMD EPYC), summing to 11 s.", "Together these used 37 vCPU-minutes."]}}